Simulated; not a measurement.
{"formula": "Na3Sn2TaSe6", "space_group": "C2/m", "property": "spin–orbit splittings at the band edges", "method": {"name": "r²SCAN with spin–orbit coupling", "program": "dft", "known_error": "In our tests on 11 semiconductors with no atom heavier than tellurium, r²SCAN's split-off energies were typically 5% under the measured ones (in Carrier and Wei, arXiv:cond-mat/0403409), while its gaps are usually too narrow, and its spin splittings have had only one test against measurement (Sakano et al., arXiv:1205.3005)."}, "notes": ["The bands, and so the gap, were made self-consistent with spin–orbit coupling, with no atom moved.", "The crystal has an inversion, which with time reversal keeps every level twofold, so no band's spins are split.", "The ground state's gap with the coupling is from another run, whose band edges were sought in another way.", "Coordinates of k are in the reciprocal axes of the conventional cell."], "caution": "The crystal's structure or ground state is in some doubt; see the notes after the results.", "structure": {"cell": {"a": 7.136, "b": 12.361, "c": 7.058, "beta": 110.01}, "sites": [["Na", "2a", 0, 0, 0], ["Na", "4g", 0, 0.3246, 0], ["Sn", "4h", 0, 0.165, 0.5], ["Ta", "2d", 0, 0.5, 0.5], ["Se", "4i", 0.2768, 0, 0.7246], ["Se", "8j", 0.2256, 0.3495, 0.7253]], "relaxed_in": "r²SCAN+rVV10", "starting_structure": "a calculated one from the Alexandria database"}, "values": {"r²SCAN_gap_without_the_coupling_eV": 0.36, "r²SCAN_gap_with_the_coupling_eV": 0.33, "valence_top_at": "zone-boundary point k = (0, 1, 0)", "conduction_bottom_at": "zone-boundary point k = (0, 1, 0.5)", "valence_spin_splitting_meV": 0, "valence_spin_splitting_coefficient_α_eV_Å": 0, "conduction_spin_splitting_meV": 0, "conduction_spin_splitting_coefficient_α_eV_Å": 0}, "ground_state": {"method": "r²SCAN+rVV10", "program": "dft", "energy_above_hull_meV_per_atom": 0, "magnetic_order": "none"}, "notes_on_the_results": {"notes": ["Without the coupling, neither edge is a threefold level that lies clear of the other bands, so no split-off energy is given.", "The remaining notes are on the crystal's structure and ground state.", "In r²SCAN+rVV10, a gap as narrow as this crystal's is often half the real one, or less."]}, "run_times": {"this_property": ["r²SCAN single point, 2 runs (12 atoms): 20 s (36 k-points) and 27 s (135 k-points) on 4 vCPUs (Intel Xeon).", "r²SCAN single point with band energies, 2 runs (12 atoms, 100 k-points): 12 s (bands at 28 k-points) and 18 s (bands at 152 k-points) on 16 vCPUs (Intel Xeon).", "r²SCAN+SOC single point with band energies (12 atoms, 60 k-points, with a search for the band edges over many further k-points): 22 s on 16 vCPUs (Intel Xeon).", "Together these used 17 vCPU-minutes."]}}